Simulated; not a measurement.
{"formula": "SrZnV2O7", "space_group": "P2_1/c", "property": "band gap", "method": {"name": "HSE06, without phonons or spin–orbit coupling, but for the values that name the coupling", "program": "dft"}, "notes": ["Coordinates of k are in the reciprocal axes of the conventional cell."], "structure": {"cell": {"a": 7.443, "b": 6.67, "c": 13.38, "beta": 117.52}, "sites": [["Sr", "4e", 0.2281, 0.1494, 0.4766], ["Zn", "4e", 0.2093, 0.1088, 0.7329], ["V", "4e", 0.2177, 0.6553, 0.4614], ["V", "4e", 0.3059, 0.5895, 0.7204], ["O", "4e", 0.0168, 0.6789, 0.9202], ["O", "4e", 0.1696, 0.6978, 0.1938], ["O", "4e", 0.2004, 0.0278, 0.8703], ["O", "4e", 0.2283, 0.0872, 0.2819], ["O", "4e", 0.2541, 0.5068, 0.5805], ["O", "4e", 0.4146, 0.698, 0.9927], ["O", "4e", 0.4416, 0.132, 0.6999]], "relaxed_in": "r²SCAN", "starting_structure": "a calculated one from the Materials Project"}, "values": {"band_gap_eV": 4.42, "gap_type": "direct", "valence_top_at": "zone-boundary point k = (0.5, 0, 0)", "conduction_bottom_at": "zone-boundary point k = (0.5, 0, 0)", "least_direct_gap_eV": 4.42, "band_gap_with_spin_orbit_eV": 4.42}, "ground_state": {"method": "r²SCAN", "program": "dft", "energy_above_hull_meV_per_atom": 0, "band_gap_eV": 3.2, "magnetic_order": "none"}, "notes_on_the_results": {"notes": ["The valence bands are as high at a point near k = (0.5, 0.16, 0), to within 0.01 eV.", "Spin–orbit coupling doesn't change the gap in r²SCAN on this structure, and so is taken not to change HSE06's."], "on_the_method": {"known_error": "In our tests on 35 oxides of early transition metals to which it gave over 4 eV, HSE06's gap was always wider than the measured one, mostly an edge of absorption, by 1.0 eV on average."}}, "run_times": {"this_property": ["HSE06 single point with band energies (44 atoms, 12 k-points, bands at 8 k-points): 1.9 min on 16 vCPUs (AMD EPYC).", "r²SCAN+SOC single point with band energies (44 atoms, 18 k-points, with a search for the band edges over many further k-points): 48 s on 16 vCPUs (AMD EPYC).", "Together these used 44 vCPU-minutes.", "Of these, the runs added for a study of the band edges with spin–orbit coupling (methods run: r²SCAN+SOC) used 13 vCPU-minutes.", "A calculation may also rest on runs that weren't added for it."]}}